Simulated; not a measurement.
{"formula": "ScIn(BO3)2", "space_group": "R-3", "property": "point defect", "of": {"defect": "Si on B's site"}, "method": {"name": "r²SCAN supercell at one k-point, searched from several starting structures in PBEsol, corrected for its size, and set against HSE06's band edges", "program": "VASP 6.6.1, with our DFT code for the band edges and the permittivity, and pydefect 0.10.1 for the correction"}, "notes": ["Charges from +1 to −1 were calculated, in a supercell of 80 atoms whose images lie 9.6 Å apart. There, at one mean-value k-point, away from Γ, VASP relaxed nine defect structures with PBEsol, and then, with r²SCAN, the best at each charge that the defect held. A relaxation stops, often at its first step in the second functional, once it is predicted to gain under 4 meV more in the first or 8 meV in the second, and that gain is counted. One that runs out of steps may have up to 50 meV left. The size correction (after Kumagai and Oba) uses a static permittivity of 10.4 to 10.9 by axis.", "The remaining notes are on the crystal's structure and ground state.", "The gap in r²SCAN is typically 20 to 30% too narrow, by our tests."], "caution": "Some of these results are doubtful; see the notes after them.", "structure": {"cell": {"a": 4.804, "c": 15.387}, "sites": [["Sc", "3a", 0, 0, 0], ["In", "3b", 0, 0, 0.5], ["B", "6c", 0, 0, 0.2503], ["O", "18f", 0.0084, 0.2907, 0.7493]], "relaxed_in": "r²SCAN", "starting_structure": "a calculated one, made by putting other elements into a structure from the Materials Project or the Crystallography Open Database and relaxing it with the learned potential PET-OMat"}, "values": {"host_band_gap_eV": 5.97, "stable_charges": [1, -1], "transition_levels": [{"charges": "+1/-1", "above_valence_band_eV": 4.62, "below_conduction_band_eV": 1.35}], "formation_energy_with_fermi_level_at_valence_band_top_eV": {"+1": -1.21, "-1": 8.04}, "formation_energy_with_fermi_level_in_mid_gap_eV": 1.78, "growth_for_these_energies": {"favours_the_defect": "most", "chemical_potentials_from_elements_at_0_K_eV": {"Si": -2.52, "B": -1.62}, "in_equilibrium_with": ["elemental In", "solid InBO₃ from the Materials Project", "solid SiO₂ from the Materials Project", "solid Sc₂Si₂O₇ from the Materials Project"]}}, "ground_state": {"method": "r²SCAN", "program": "our DFT code", "energy_above_hull_meV_per_atom": 0, "magnetic_order": "none"}, "notes_on_the_results": {"notes": ["Aligned by the mean electrostatic potential, HSE06's valence-band top lies 0.82 eV below r²SCAN's, and its conduction-band bottom 0.31 eV above r²SCAN's, whose gap is 4.85 eV with the supercell's settings. Unless it is said below, a deep level stays put while those edges move, so its depth changes by that edge's shift.", "The level (+1/−1) takes more than one electron at once (negative U), and there the charge 0 lies 0.26 eV higher with its electron self-trapped (and its self-interaction taken out).", "At a charge of +1, it has 3 O at 1.65 Å, where B had 3 O at 1.38 Å, and lies 0.8 Å off the site. At a charge of −1, it has 3 O at 1.60 to 1.66 Å, where B had 3 O at 1.38 Å, and lies 0.4 Å off the site, and one O atom has moved 0.8 Å off its site.", "The following capture's numbers are only for information, and aren't settled, since one of its two states is never stable. At a charge of 0 the defect can capture a hole from the valence-band top, which frees 4.89 eV. The atoms then move, by 4.8 amu^½ Å in mass-weighted distance, and give 1.37 eV to phonons, so the emission peaks at 3.52 eV. Of that relaxation, 0.37 eV is the correction for the cell's size, mostly for the ions' polarisation beyond it. The motion and its forces are only those within the cell. By the forces that set off that motion, the phonons' mean energy is 70 meV, and so the Huang–Rhys factor is 19. That makes the band 0.73 eV wide at half its height in the cold, and 0.78 eV at 300 K. The two states' parabolas cross 2.3 eV up, which is the classical barrier to capture without light. Any error in HSE06's gap passes into these energies. This capture is at the level (+1/0), 4.89 eV above the valence-band top and 1.09 eV below the conduction-band bottom. That isn't among the levels above, since the state at a charge of 0 misses being stable by 0.26 eV where it comes nearest. In that state the electron traps itself. 51% of its orbital is on one In, with 7% on one O nearby. The In's 6 bonds to O, of 2.15 to 2.22 Å, lengthen by between 0.11 and 0.26 Å. Another bond of 2.11 Å, between one O and one Si, shortens by 0.27 Å.", "With the Fermi level at the valence-band top, the formation energy is 3.67 eV at a charge of 0. By these runs that charge is never stable.", "O₂ is taken as no richer than at 1000 K and 1 bar, and all else is at 0 K. With the Fermi level less than 1.21 eV above the valence-band top its energy is below zero, so it would form until it had pushed the Fermi level back. The supercell's shape and volume were held, and the strain around this Si reaches its images, so the formation energies may be too high or too low.", "Only the nearest neighbours are listed, so longer bonds may be left out. HSE06 often makes so wide a gap too narrow, by a few tenths of an eV or, in the widest, by over 2 eV, so levels may lie further from one edge or both than is given, and one just inside the true gap may be missed. The edges' error also passes into the formation energies of charged states, and of those with a shallow or localised carrier."], "on_the_method": {"known_error": "Twenty donors' levels were 0.15 eV from measured ones on average, but the seven deeper than 0.1 eV were 0.4 off and the worst 1.4; formation energies were 0.5 eV off for Schottky and Frenkel pairs, nearly all in halides, and a like calculation of neutral oxygen vacancies was 0.8 eV off."}}, "run_times": {"this_property": ["Our DFT code, r²SCAN single point (10 atoms, 100 k-points): 7 s on 4 vCPUs (Intel Xeon Platinum 8488C).", "Our DFT code, HSE06 single point with band energies (10 atoms, 4×4×4 k-mesh, bands at 1 k-point): 16 s on 16 vCPUs (AMD EPYC).", "Our DFT code, r²SCAN single point with band energies (10 atoms, 196 k-points, bands at 4 k-points): 6 s on 4 vCPUs (Intel Xeon).", "Our DFT code, r²SCAN DFPT Γ-point phonons, permittivity and Born charges with their ground state (10 atoms, 100 k-points, further k-points of its own for the field's response): 15 s on 16 vCPUs (AMD EPYC).", "pydefect, finite-size charge corrections, 11 runs: 2 to 3 s each on 4 vCPUs (AMD EPYC), summing to 28 s.", "Its runs, timed or not, include those on the perfect crystal, and any on an element, but not those behind its hull of competing phases."]}}